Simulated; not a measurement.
{"property": "XPS core-level shifts at a defect", "host": "monoclinic HfO₂", "formula": "HfO2", "space_group": "P2_1/c", "defect": "N on a site of O next to a vacancy of O", "symbol": "N_O–v_O(+1)", "charge": 1, "series": ["Core-level shifts of N in monoclinic HfO₂", "Core-level shifts of the host's atoms around a guest on a site of O next to a vacancy of O in monoclinic HfO₂"], "method": "Every value is calculated by DFT, and not measured, in the plane-wave PAW program VASP 6.6.1. The cell has 144 sites, on a lattice from r²SCAN in our DFT code, with one mean-value k-point, a cutoff of 410 eV and the PAW files Hf_sv_GW, N and O. The start is the lowest state of this charge in an earlier search of many sites, shapes and spins, in r²SCAN and HSE06. Its relaxation is in the meta-GGA r²SCAN, as a closed shell. That state's bonds, charges and core levels are used to choose at most three atoms, within 5.5 Å of the defect. On that structure, r²SCAN, the screened hybrid HSE06 and the GGA PBEsol give each one's binding energy as the difference of two total energies (ΔSCF), without and with a whole core hole. Its electron leaves the cell, the valence electrons relax, and the atoms and the other core electrons are held. The hole has no spin, and there is no spin–orbit coupling. Such an energy holds a constant of the PAW file, so only its shift is given, from a reference in the same supercell. Our own code aligns each cell with the perfect one by its far atoms' core levels, and takes out the potential of a charged defect's images, as Kumagai and Oba's point charges (Phys. Rev. B 89, 195205) in the crystal's calculated static permittivity. Bader charges are from critic2, with the smooth valence density summed in the whole density's basins, so they can differ from all-electron ones. The warm-ups start from neutral atoms' density, which in a charged cell draws a harmless warning from VASP's mixer (BRMIX).", "definitions": "A positive shift is to a higher binding energy. It's that between two peaks of one sample, with one Fermi level, in the limit of few defects. A defect that moves the Fermi level also moves all the peaks together, which isn't counted. A charged defect's own potential is counted, with no screening by free carriers or by a nearby defect of the other sign. The initial-state part is from the Kohn–Sham core level in the ground state, and the screening part is the rest, which is negative where the electrons screen the hole better than at the reference. The final state is the one that an SCF with a closed shell reached, and there are no satellites, widths or intensities. Few atoms lie beside a dilute defect, so a shift doesn't show that its peak could be seen. A small v is a vacancy.", "lab_check": "This method missed its lab check, whose mark was a mean miss of 25%. On 36 shifts of a host's atom with one or two known bonds changed, r²SCAN's mean miss was 0.63 eV, or 56% of the measured shifts' mean size (59% in HSE06 and 52% in PBEsol). Of the 34 that were measured at 0.3 eV or more, it gave 33 the right sign and 1 almost no shift, but it gave the smaller shift of Si–H in silicon the wrong sign. All are lines of O, C, Si, Ge or As, so no metal's line was checked, and none was measured at a lone defect in a bulk crystal. They are of the same bond at a surface, at an interface or in a film, where its strain, screening and charge differ. Our shift was too large in 13 of the 14 where our defect was charged (mostly O–H), and too small in 15 of the 22 where it was neutral. On 6 shifts between two forms of a guest, mostly in heavily doped or implanted samples, r²SCAN's mean miss was 2.55 eV (89%), with every sign right. Most of that miss is from two shifts in SiO₂ between forms of opposite charge, which it made about 2.5 times too large.", "known_error": "In our tests in r²SCAN, a cell about twice as large moved 35 shifts at 16 charged defects by a mean 0.02 eV (1.5% of their mean size) and at most 0.08, and 12 shifts at 6 neutral ones by a mean 0.04 eV (6%) and at most 0.15, at a deep defect in silicon. A cutoff of 600 eV with harder PAW files for the light elements moved 20 shifts by a mean 0.01 eV (0.7%). Like atoms' core levels in the perfect cells differ by up to 0.04 eV, and mostly by under 0.01, so a shift of under 0.1 eV means little. Searching 61 defects again, with three times the random moves, found a lower state at 7 of their 183 stable charges (4%).", "notes": ["In our tests on a few gas molecules, this PAW file for Hf, with its frozen core, made Hf 4f shifts from the HfO₂ molecule's line about 0.3 eV (19%) larger than all-electron ΔSCF's in PySCF."], "lines": [{"line": "N 1s", "atom": "N1", "which": "the defect's own N", "neighbours_in_r²SCAN": "4 Hf at 2.07 to 2.29 Å and 1 O at 2.64 Å", "Bader_charge_in_r²SCAN_e": -1.74, "against": "the line of N_O(-1) in the same crystal", "shift_eV": {"r²SCAN": 0.95, "HSE06": 0.97, "PBEsol": 0.89}, "agreement_between_methods": "The three methods agree on the sign. They span 0.08 eV, or 9% of their mean size.", "parts_in_r²SCAN_eV": {"initial_state": 1.01, "screening": -0.06}, "alignment_and_images_included_in_r²SCAN_eV": 0.33, "reference_sites_in_r²SCAN": [{"neighbours": "4 Hf at 2.10 to 2.17 Å and 4 O at 2.57 to 2.70 Å", "Bader_charge_e": -1.7}]}, {"line": "Hf 4f", "atom": "Hf2", "which": "the Hf whose bonds the defect changes most, or one of several such, which is on or near a site of its own, 2.1 Å from the nearest part of the defect", "neighbours_in_r²SCAN": "5 O at 2.05 to 2.25 Å and 1 N at 2.07 Å", "Bader_charge_in_r²SCAN_e": 2.55, "against": "the line of Hf in the perfect crystal", "shift_eV": {"r²SCAN": -0.19, "HSE06": -0.18, "PBEsol": -0.15}, "agreement_between_methods": "The three methods agree on the sign. They span 0.04 eV, or 23% of their mean size.", "parts_in_r²SCAN_eV": {"initial_state": -0.09, "screening": -0.1}, "alignment_and_images_included_in_r²SCAN_eV": 0.15, "reference_sites_in_r²SCAN": [{"neighbours": "7 O at 2.04 to 2.25 Å", "Bader_charge_e": 2.65}]}, {"line": "O 1s", "atom": "O18", "which": "of the O at and around the defect, the one with the largest initial-state shift, which is on or near a site of its own, 4.1 Å from the nearest part of the defect", "neighbours_in_r²SCAN": "4 Hf at 2.02 to 2.29 Å", "Bader_charge_in_r²SCAN_e": -1.32, "against": "the line of O on the same kind of site in the perfect crystal", "shift_eV": {"r²SCAN": 0.58, "HSE06": 0.6, "PBEsol": 0.56}, "shift_from_the_mean_line_of_all_its_sites_eV": {"r²SCAN": 0.82, "HSE06": 0.86, "PBEsol": 0.8}, "agreement_between_methods": "The three methods agree on the sign. They span 0.04 eV, or 7% of their mean size.", "parts_in_r²SCAN_eV": {"initial_state": 0.58, "screening": 0.0}, "alignment_and_images_included_in_r²SCAN_eV": 0.14, "reference_sites_in_r²SCAN": [{"is_this_atom's": true, "share": 0.5, "neighbours": "4 Hf at 2.14 to 2.25 Å", "Bader_charge_e": -1.35, "shift_from_the_mean_eV": 0.24}, {"share": 0.5, "neighbours": "3 Hf at 2.04 to 2.14 Å", "Bader_charge_e": -1.29, "shift_from_the_mean_eV": -0.24}]}], "structure_in_r²SCAN": {"shape": "One N lies 0.36 Å from a 4-fold site of O, with 4 Hf at 2.07 to 2.29 Å and 1 O at 2.64 Å. A 3-fold site of O is empty, 2.17 Å from the N. The empty site of O is of kind 2 of 2, which has 3 Hf at 2.04 to 2.14 Å in the perfect crystal. The site of O that holds N is of kind 1 of 2, which has 4 Hf at 2.14 to 2.25 Å in the perfect crystal.", "largest_force_eV_per_Å": 0.02, "triplet_above_the_closed_shell_at_this_structure_and_k_point_eV": 3.98, "nearest_and_most_shifted_atoms": {"columns": "atom, x, y and z (Å from the defect's middle), Bader charge (e), and initial-state shift (eV; Hf 4f, N 1s and O 1s) from its own site in the perfect crystal, or for one of the defect's own atoms from its reference", "rows": ["N1 0.987 0.221 0.398 -1.74 +1.01", "Hf2 -0.197 -0.930 1.639 +2.55 -0.09", "Hf3 0.321 1.437 -1.188 +2.56 +0.00", "Hf4 2.318 -1.249 -0.652 +2.63 +0.10", "Hf5 -2.915 -1.394 -0.708 +2.59 +0.44", "Hf6 1.918 1.699 1.876 +2.63 +0.26", "O7 -1.943 -1.873 1.075 -1.32 +0.48", "O8 -0.646 0.459 -2.790 -1.32 +0.42", "O9 0.872 2.858 0.272 -1.35 +0.18", "O10 -1.554 2.249 -1.281 -1.31 +0.33", "O11 1.811 0.206 -2.170 -1.35 +0.09", "O12 0.796 -2.479 0.350 -1.35 +0.08", "O13 -1.509 -2.672 -1.423 -1.30 +0.35", "O14 -1.440 0.600 2.193 -1.31 +0.20", "O15 0.894 0.158 3.167 -1.35 +0.27", "O16 -3.377 0.128 -2.065 -1.35 +0.35", "O17 1.302 2.854 -2.340 -1.34 +0.49", "O18 -4.324 -2.451 0.291 -1.32 +0.58", "O19 -3.895 -2.381 -2.310 -1.34 +0.42", "Hf20 -3.117 -3.451 1.926 +2.66 +0.43"]}, "references": {"N_O(-1)": "One N lies on a 4-fold site of O, with 4 Hf at 2.10 to 2.17 Å and 4 O at 2.57 to 2.70 Å. The site of O that holds N is of kind 1 of 2, which has 4 Hf at 2.14 to 2.25 Å in the perfect crystal."}, "primitive_cell_Å": ["5.1136 0.0000 -0.0068", "0.0000 5.1816 0.0000", "-0.8647 0.0000 5.2237"], "supercell_matrix": [[-1, 2, -1], [1, 2, 1], [2, -1, -1]], "nearest_image_Å": 12.4}, "run_times": ["r²SCAN relaxation in VASP, with core levels and a triplet's single point, 2 runs (143 to 144 atoms): 472 to 628 s each on 16 vCPUs (AMD EPYC, Intel Xeon).", "r²SCAN relaxation of the perfect cell in VASP, with core levels and Bader charges (144 atoms): 341 s on 16 vCPUs (AMD EPYC).", "r²SCAN single point in VASP, and its Bader charges in critic2, 3 runs (143 to 144 atoms): 270 to 297 s each on 16 vCPUs (AMD EPYC, Intel Xeon).", "r²SCAN single points without a core hole and with each, in VASP, from a semilocal warm-up, 4 runs (143 to 144 atoms): 404 to 935 s each on 16 vCPUs (AMD EPYC).", "HSE06 single point without a core hole, in VASP, from a semilocal warm-up, 3 runs (143 to 144 atoms): 1,040 to 1,274 s each on 16 vCPUs (AMD EPYC, Intel Xeon).", "HSE06 single point with a core hole, in VASP, from a semilocal warm-up, 7 runs (143 to 144 atoms): 1,011 to 2,022 s each on 16 vCPUs (AMD EPYC, Intel Xeon).", "PBEsol single points without a core hole and with each, in VASP, from a semilocal warm-up, 4 runs (143 to 144 atoms): 370 to 590 s each on 16 vCPUs (AMD EPYC).", "PBEsol single point without a core hole, in VASP, from a semilocal warm-up (144 atoms): 222 s on 16 vCPUs (AMD EPYC)."]}